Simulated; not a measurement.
{"conductor": "Al3Sc (L12)", "boundary": "Σ11 (113)[1-10] symmetric tilt boundary", "disorientation_deg": 50.5, "guest": "Al in place of Sc", "series": ["The resistance that guests add to the Σ11 (113)[1-10] symmetric tilt boundary of Al3Sc (L12)", "The resistance that Al adds to conductors' grain boundaries"], "method": "Landauer transmission at zero bias between two semi-infinite perfect crystals, from plane-wave PAW DFT in our DFT code, in r²SCAN, PBEsol and LAK (the meta-GGA of Lebeda, Aschebrock and Kümmel), all on one structure. The junction's potential comes from a slab of 156 atoms, with about 15 Å or more of each crystal, k-points that span 38 Å or more, a Gaussian smearing of 0.1 eV and no search for lower electronic states. Each crystal's potential comes from a bulk run of its own. The plane waves fade out smoothly around 330 eV in r²SCAN, 300 eV in PBEsol and 570 eV in LAK. The conductance per area, G, is averaged over the electrons' energies at 300 K, with the atoms at rest, and is summed over 686 inequivalent k-points in r²SCAN, which the program refined. With G₁ and G₂ the perfect crystals' ballistic conductances, the specific resistance is 1/G − (1/G₁ + 1/G₂)/2, a formula that takes the arriving electrons' directions to be randomised. 1 fΩ m² is 10⁻¹⁵ Ω m². Those sizes and methods are of the cell with 1.81 guests per nm². The clean boundary has the same cutoffs, in its own repeat.", "structure_found_by": "The clean boundary is flat, ordered and at 0 K. 1,468 trials on interatomic potentials, ranked by the learned potential PET-MAD, proposed its forms, at the crystal's own composition. r²SCAN relaxed the best in a periodic bicrystal, whose boundaries are about 14 Å apart, and this is the lowest that ended soundly, or the simplest that ties with it. It was then set between two perfect crystals at r²SCAN's lattice, which were held at the offset of that bicrystal's grains, and r²SCAN relaxed the 19 Å between them again, in a slab with about 7 Å or more of each. At 0.9 guests per nm², a learned potential proposed the guest's sites, r²SCAN relaxed 4 of them, and the lowest sound one was taken. Each denser cell starts from that site in a smaller repeat, with no new search, so it needn't be the lowest form at its coverage, and whether it would form wasn't calculated. Every cell was relaxed as a bicrystal with guests at one of its two boundaries, whose grains could part and slide, and then between perfect crystals as the clean one was. The guests are an ordered array, and not a random one. The dilute guest had no moment over 0.1 μB, so no cell has spin.", "tests": "On 15 ordered grain boundaries in 11 conductors, 25 Å of each crystal in the slab changed the resistance by at most 0.5%. Relaxing a region about 10 Å thicker around each of those boundaries changed its resistance by at most 2%. As a second code, SIESTA with TBtrans repeated 200 of our smaller ordered boundaries in PBEsol, on the same structures and by the same formula. Of those, 95 had a guest, and 183 were drawn at random. It gave no result on 2 more. Our DFT code's whole resistance differed from SIESTA's by a median 1.3%, and by at most 20%. In seven null tests, in which the guest was the host's own atom in a shaken supercell, the resistance came within 1.5% of the clean boundary's, and our margin for a real change is twice that. Without the refined run, what the guests add in the main method moved by a median 0.2% of the clean boundary's resistance, and by at most 3%, in 51 cells of 19 cases. A null test at copper's coherent twin was then 3.6% off, so without that run the margin is 7% at a boundary that reflects under a tenth.", "lab_check": "We found no usable measurement of what a known amount of an impurity adds to a boundary's resistance. On elemental metals' clean boundaries this method missed its lab check, as in earlier studies, since real polycrystals resisted up to several times as much.", "the_dilute_site": {"about": "In r²SCAN, PBEsol and RPBE, on r²SCAN's structures, scaled to each method's lattice, at a fixed length and at 0 K. A negative energy favours the boundary over the guest's lowest such site in the bulk. In 20 tests, twice the area moved such an energy by about 0.04 eV on average (3 to 6% of the mean size), and by 0.2 eV at most. The lab check above isn't of these energies.", "sort": "in place of Sc", "distance_from_the_boundary's_plane_A": 1.49, "segregation_energy_eV": {"r²SCAN": -1.01, "PBEsol": -0.93, "RPBE": -0.84}}, "by_coverage": [{"guests_per_nm2": 0.9, "guests'_spacing_along_their_rows_and_between_those_A": [10.0, 11.1], "doubts": ["Some of these results are doubtful; see the notes after them."], "results": {"r²SCAN": {"specific_resistance_fOhm_m2": 1.56, "conductance_per_fOhm_m2": 0.3027, "perfect_crystal's_ballistic_conductance_per_fOhm_m2": 0.572, "percent_of_channels_reflected": 47.1, "program's_estimate_of_the_k_sum's_error_in_the_conductance_percent": 0.7}, "PBEsol": {"specific_resistance_fOhm_m2": 1.53, "conductance_per_fOhm_m2": 0.3059, "perfect_crystal's_ballistic_conductance_per_fOhm_m2": 0.575, "percent_of_channels_reflected": 46.8, "program's_estimate_of_the_k_sum's_error_in_the_conductance_percent": 0.7}, "LAK": {"specific_resistance_fOhm_m2": 1.59, "conductance_per_fOhm_m2": 0.2996, "perfect_crystal's_ballistic_conductance_per_fOhm_m2": 0.571, "percent_of_channels_reflected": 47.5, "program's_estimate_of_the_k_sum's_error_in_the_conductance_percent": 0.8}}, "clean_boundary's_specific_resistance_fOhm_m2": {"r²SCAN": 1.74, "PBEsol": 1.71, "LAK": 1.78}, "added_resistance_fOhm_m2": {"r²SCAN": -0.18, "PBEsol": -0.18, "LAK": -0.19}, "added_as_percent_of_the_clean": {"r²SCAN": -10, "PBEsol": -11, "LAK": -11}, "agreement": "All 3 methods with a value have it lower the resistance, by 10% to 11%.", "in_r²SCAN": {"guest's_neighbours_within_1.25_times_its_shortest_bonds_A": {"Al": [2.74, 2.74, 2.78, 2.83, 2.84, 2.85, 2.86, 2.96, 2.97, 3.13], "Sc": [2.8]}, "widening_over_the_clean_boundary_A": -0.05, "grains'_slide_from_the_start_A": 0.0, "largest_change_in_a_distance_under_3.5_A_from_the_start_A": 0.01, "guest's_Bader_charge_e": -0.06}, "notes_on_the_results": {"doubts": ["In r²SCAN and PBEsol and LAK this cell or the clean one lacks the second, refined self-consistent run, so their difference is less sure."]}}, {"guests_per_nm2": 1.81, "guests'_spacing_along_their_rows_and_between_those_A": [5.8, 9.6], "doubts": ["Some of these results are doubtful; see the notes after them."], "results": {"r²SCAN": {"specific_resistance_fOhm_m2": 1.47, "conductance_per_fOhm_m2": 0.3116, "perfect_crystal's_ballistic_conductance_per_fOhm_m2": 0.573, "percent_of_channels_reflected": 45.7, "program's_estimate_of_the_k_sum's_error_in_the_conductance_percent": 0.7}, "PBEsol": {"specific_resistance_fOhm_m2": 1.44, "conductance_per_fOhm_m2": 0.3145, "perfect_crystal's_ballistic_conductance_per_fOhm_m2": 0.576, "percent_of_channels_reflected": 45.4, "program's_estimate_of_the_k_sum's_error_in_the_conductance_percent": 0.6}, "LAK": {"specific_resistance_fOhm_m2": 1.49, "conductance_per_fOhm_m2": 0.3088, "perfect_crystal's_ballistic_conductance_per_fOhm_m2": 0.572, "percent_of_channels_reflected": 46.0, "program's_estimate_of_the_k_sum's_error_in_the_conductance_percent": 0.7}}, "clean_boundary's_specific_resistance_fOhm_m2": {"r²SCAN": 1.74, "PBEsol": 1.71, "LAK": 1.78}, "added_resistance_fOhm_m2": {"r²SCAN": -0.27, "PBEsol": -0.27, "LAK": -0.29}, "added_as_percent_of_the_clean": {"r²SCAN": -16, "PBEsol": -16, "LAK": -16}, "agreement": "All 3 methods with a value have it lower the resistance, by 16%.", "in_r²SCAN": {"guest's_neighbours_within_1.25_times_its_shortest_bonds_A": {"Al": [2.73, 2.74, 2.79, 2.84, 2.84, 2.89, 2.89, 2.96, 2.97, 3.1], "Sc": [2.8]}, "widening_over_the_clean_boundary_A": -0.1, "grains'_slide_from_the_start_A": 0.02, "largest_change_in_a_distance_under_3.5_A_from_the_start_A": 0.07, "guest's_Bader_charge_e": -0.08}, "notes_on_the_results": {"doubts": ["In r²SCAN and PBEsol and LAK this cell or the clean one lacks the second, refined self-consistent run, so their difference is less sure."]}}], "the_boundary": {"about": "In r²SCAN, for the clean boundary in the periodic bicrystal. A bond joins unlike atoms within 3.61 Å. An atom is disturbed if its neighbours lie, as a root mean square, over a tenth of the shortest bond from their places in either grain.", "lattice_constants_A": [4.087, 4.087, 4.087], "energy_J_m2": 0.538, "excess_volume_A3_per_A2": 0.29, "repeat's_area_A2": 55.4, "the_boundary's_plane_is": "a mirror", "disturbed_atoms_per_nm2": 21.7, "net_bonds_missing_per_nm2": 7.2, "shortest_distances_A": {"bicrystal": {"Al–Al": 2.71, "Al–Sc": 2.82, "Sc–Sc": 2.94}, "bulk": {"Al–Al": 2.89, "Al–Sc": 2.89, "Sc–Sc": 4.09}}}, "structure_at_1.81_guests_per_nm2": {"guest's_place_among_the_atoms_between_counted_from_0": 24, "repeat_in_the_plane_A": [[5.7793, 0.0, 0.0], [2.8897, 9.584, 0.0]], "lower_crystal": {"fills_the_heights_below_A": 4.46, "vectors_A": [[5.7793, 0.0, 0.0], [2.8897, 9.584, 0.0], [2.8897, 2.6138, 1.2322]], "atoms_A": [["Sc", 7.224, 8.282, 6.308], ["Al", 5.779, 8.717, 8.772], ["Al", 8.669, 8.717, 8.772], ["Al", 7.224, 10.895, 7.54]]}, "atoms_between_A": [["Al", 2.89, 0.87, 5.074], ["Al", 5.779, 0.87, 5.074], ["Al", 7.224, 5.664, 5.085], ["Sc", 4.335, 5.657, 5.077], ["Al", 5.781, 3.481, 6.318], ["Al", 2.888, 3.481, 6.318], ["Al", 4.335, 8.276, 6.304], ["Sc", 7.224, 8.284, 6.32], ["Al", 2.891, 6.094, 7.54], ["Al", 5.778, 6.094, 7.54], ["Sc", 1.445, 1.301, 7.546], ["Al", 4.335, 1.309, 7.56], ["Al", 5.785, 8.71, 8.773], ["Al", 2.885, 8.71, 8.773], ["Sc", 4.335, 3.925, 8.799], ["Al", 1.445, 3.907, 8.814], ["Sc", 7.225, 6.527, 9.982], ["Al", 4.335, 6.51, 10.02], ["Al", 2.892, 1.734, 10.034], ["Al", 5.778, 1.734, 10.034], ["Sc", 4.335, 9.119, 11.194], ["Al", 7.225, 9.116, 11.276], ["Al", 5.784, 4.342, 11.305], ["Al", 2.886, 4.342, 11.305], ["Al", 4.333, 2.118, 12.325], ["Al", 2.896, 6.985, 12.447], ["Al", 5.775, 6.985, 12.447], ["Al", 1.444, 2.17, 12.481], ["Al", 4.336, 4.865, 13.755], ["Al", 0.043, 0.0, 13.772], ["Al", 2.85, 0.0, 13.771], ["Sc", 1.446, 4.802, 13.814], ["Sc", 4.337, 2.198, 15.12], ["Al", 5.759, 7.021, 15.134], ["Al", 2.914, 7.021, 15.134], ["Al", 1.448, 2.192, 15.165], ["Al", 7.227, 9.145, 16.291], ["Al", 2.896, 4.387, 16.3], ["Al", 5.778, 4.387, 16.3], ["Sc", 4.337, 9.181, 16.38], ["Al", 4.337, 6.549, 17.566], ["Sc", 7.227, 6.543, 17.576], ["Al", 2.898, 1.752, 17.581], ["Al", 5.776, 1.752, 17.581], ["Sc", 4.337, 3.936, 18.788], ["Al", 1.448, 3.926, 18.787], ["Al", 2.887, 8.724, 18.813], ["Al", 5.787, 8.724, 18.813], ["Sc", 1.448, 1.32, 20.045], ["Al", 5.783, 6.11, 20.039], ["Al", 2.892, 6.11, 20.039], ["Al", 4.337, 1.322, 20.045], ["Al", 5.785, 3.501, 21.271], ["Al", 2.89, 3.501, 21.271], ["Al", 4.337, 8.291, 21.276], ["Sc", 7.227, 8.292, 21.275], ["Al", 2.891, 0.887, 22.51], ["Al", 5.784, 0.887, 22.51], ["Al", 7.227, 5.681, 22.503], ["Sc", 4.338, 5.678, 22.504]], "upper_crystal": {"fills_the_heights_above_A": 23.128, "vectors_A": [[-5.7793, 0.0, 0.0], [-2.8897, -9.584, 0.0], [-2.8897, -2.6138, 1.2322]], "atoms_A": [["Sc", 4.338, 3.943, 18.815], ["Al", 5.782, 3.507, 21.279], ["Al", 2.893, 3.507, 21.279], ["Al", 4.338, 1.329, 20.047]]}}, "run_times": ["r²SCAN relaxation between two leads, in our DFT code (108 atoms): 16 s on one H200.", "r²SCAN relaxation of a bicrystal and its third vector, in our DFT code, 4 runs (88 to 176 atoms): 26 to 171 s each on 32 vCPUs (AMD EPYC, AMD EPYC 9755, Intel Xeon).", "r²SCAN relaxation between two leads, in our DFT code, 2 runs (108 to 216 atoms): 112 to 369 s each on 32 vCPUs (AMD EPYC 9755).", "r²SCAN transmission in our DFT code (312 atoms): 318 s on one H100.", "PBEsol transmission in our DFT code (312 atoms): 260 s on one H100.", "LAK transmission in our DFT code (312 atoms): 613 s on one H100.", "r²SCAN transmission in our DFT code, 2 runs (156 atoms): 894 to 1,992 s each on 32 vCPUs (AMD EPYC 9755, Intel Xeon).", "PBEsol transmission in our DFT code, 2 runs (156 atoms): 1,244 to 1,395 s each on 32 vCPUs (Intel Xeon).", "LAK transmission in our DFT code, 2 runs (156 atoms): 2,196 to 3,988 s each on 32 vCPUs (AMD EPYC 9755)."]}